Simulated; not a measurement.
{"formula": "Sc3Ru2PtGa3", "space_group": "P-62m", "property": "relaxed structure and formation energy", "method": {"name": "r²SCAN", "program": "dft", "known_error": "On alloys and other crystals with few anions or none in our tests, it missed measured formation enthalpies by 0.05 eV per atom and volumes by 1.5% on average. Its competing phases and elements may have used any of our builds. Put on one zero, their energies agreed within 0.13 meV per atom in nine of ten, but about one magnetic run in fifty ended in another state."}, "notes": ["The values with spin–orbit coupling rest on a further run, with no atom moved. All the others leave it out.", "The hull is built from a list of measured and predicted phases of these elements, in the same method. Most of those were relaxed by a learned potential and then loosely by DFT, which in a few left the potential's cell as it was.", "In our tests the cohesive energies of 22 transition metals missed by 0.4 eV per atom on average, and a compound carries its elements' errors in proportion.", "The states at the Fermi level are averaged over about 0.1 eV.", "The formation energy is relative to hcp Sc (ferromagnetic in r²SCAN, unlike the real metal; the moments lower that metal by about 40 meV per Sc atom), hcp Ru, fcc Pt and α-Ga.", "Our list of phases has no other structure of this formula, so none was compared."], "values": {"formation_energy_eV_per_atom": -0.756, "energy_above_hull_meV_per_atom": 76, "cohesive_energy_eV_per_atom": 5.07, "band_gap_eV": 0.0, "states_at_fermi_level_per_eV_per_atom": 0.6, "unenhanced_sommerfeld_coefficient_mJ_per_K2_per_mol_of_atoms": 1.41, "density_g_per_cm3": 8.11, "volume_Å3_per_atom": 16.87, "magnetic_order": "none", "formation_energy_with_spin_orbit_eV_per_atom": -0.751, "band_gap_with_spin_orbit_eV": 0.0, "states_at_fermi_level_with_spin_orbit_per_eV_per_atom": 0.61, "dimensions_of_bonding": 3, "is_polar": false, "nearest_neighbours_Å": {"Ru–Ga": 2.6, "Pt–Ga": 2.61, "Sc–Ru": 2.78}, "neighbours": {"Sc": "4 Ru at 2.78 Å, 1 Pt at 2.82 Å, 6 Ga (2 at 2.91 and 4 at 3.05 Å) and 2 Sc at 3.49 Å", "Ru": "3 Ga at 2.60 Å and 6 Sc at 2.78 Å", "Pt": "6 Ga at 2.61 Å and 3 Sc at 2.82 Å", "Ga": "2 Ru at 2.60 Å, 2 Pt at 2.61 Å and 6 Sc (2 at 2.91 and 4 at 3.05 Å)"}, "shortest_distances_of_other_pairs_Å": {"Ga–Ga": 3.35, "Ru–Ru": 3.49, "Pt–Pt": 3.49}, "lowest_mixture_of_other_formulas": [{"formula": "ScRuGa", "space_group": "P-62m", "share_of_atoms": 0.5, "formation_energy_eV_per_atom": -0.665, "structure_is_by_analogy": true}, {"formula": "Sc3RuPt2Ga3", "space_group": "P-62m", "share_of_atoms": 0.5, "formation_energy_eV_per_atom": -0.998, "structure_is_from": "OQMD"}], "energy_above_that_mixture_meV_per_atom": 76}, "structure": {"cell": {"a": 7.093, "c": 3.486}, "sites": [["Sc", "3f", 0.3981, 0, 0], ["Ru", "2d", "1/3", "2/3", 0.5], ["Pt", "1a", 0, 0, 0], ["Ga", "3g", 0.727, 0, 0.5]], "relaxed_in": "r²SCAN", "before_relaxation": {"source": "a calculated one from the Open Quantum Materials Database", "space_group": "P-62m", "cell": {"a": 7.175, "c": 3.455}, "sites": [["Sc", "3f", 0.3966, 0, 0], ["Ru", "2d", "1/3", "2/3", 0.5], ["Pt", "1a", 0, 0, 0], ["Ga", "3g", 0.725, 0, 0.5]]}}, "notes_on_the_results": {"notes": ["DFT reaches this structure both by itself and after a learned potential has taken the relaxation's first steps. No distortion of lower symmetry was looked for, except any that an order of spins or orbitals brings, so the crystal may be unstable against one.", "No lower state came from starting with parallel or opposed spins."]}, "run_times": {"relaxation_and_ground_state": ["The learned potential PET-MAD, first guess at the structure, which DFT may not use (9 atoms): 9 s on 4 vCPUs (AMD EPYC).", "r²SCAN single point, 11 runs: from 10 s (9 atoms, 250 k-points, light settings) to 34 s (18 atoms, 5×5×5 k-mesh, spin-polarised, light settings) on 4 vCPUs (AMD EPYC), summing to 3.7 min.", "r²SCAN single point (18 atoms, 180 k-points, spin-polarised, light settings): 27 s on 16 vCPUs (AMD EPYC).", "r²SCAN relaxation, 3 runs (9 atoms): from 16 s (128 k-points, 4 steps) to 54 s (360 k-points, 10 steps) on 4 vCPUs (AMD EPYC), summing to 89 s.", "r²SCAN relaxation (9 atoms, 686 k-points, 6 steps): 14 s on 16 vCPUs (AMD EPYC).", "r²SCAN single point with band energies (9 atoms, 396 k-points, bands at 158 k-points): 14 s on 16 vCPUs (AMD EPYC).", "r²SCAN single point with density of states (9 atoms, 144 k-points, 1,152-point k-mesh for the density of states): 20 s on 4 vCPUs (AMD EPYC).", "r²SCAN+SOC single point with density of states (9 atoms, 144 k-points, 1,152-point k-mesh for the density of states): 24 s on 16 vCPUs (AMD EPYC).", "Together these used 44 vCPU-minutes."]}}